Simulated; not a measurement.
{"material": "amorphous Ge₃₇Sb₁₉Se₄₄", "nominal_atomic_percent": {"Ge": 37.0, "Sb": 19.0, "Se": 44.0}, "how_its_cells_were_made": "A learned potential (a NEP) cooled 6 melts of about 100 atoms (starting temperature 1200 K) at 0.7 K/ps, under 0.3 GPa, and another, PET-MAD, annealed them. VASP, in r²SCAN+rVV10 without spin, then relaxed each glass's atoms and volume at 0 K. The melts were cooled under a load, which was chosen to bring six trial glasses near their measured densities. So fast a quench leaves more disorder than a real glass has, and the composition may really crystallise or unmix.", "cell": "Number 6 of 6. One cell's values scatter about the glass's.", "atoms_in_the_cell": {"Ge": 38, "Sb": 20, "Se": 45}, "structure": {"method": "A learned potential's quench, last relaxed in r²SCAN+rVV10 by our DFT code.", "cubic_cell_side_angstrom": 14.233, "positions_angstrom": {"Ge": [[9.37, 4.37, 13.45], [9.02, 6.06, 4.96], [10.71, 1.3, 0.83], [7.23, 7.34, 11.89], [5.26, 8.72, 9.11], [1.46, 14.23, 8.13], [11.55, 10.64, 14.2], [0.16, 6.16, 5.86], [0.27, 11.37, 3.68], [9.05, 8.13, 6.3], [12.19, 12.15, 3.24], [13.69, 7.38, 11.26], [9.24, 1.64, 4.19], [7.51, 12.55, 9.72], [9.81, 3.33, 7.35], [2.84, 1.43, 9.83], [8.72, 9.67, 9.38], [6.19, 1.07, 12.37], [9.42, 10.45, 12.78], [0.17, 4.46, 9.54], [7.86, 9.19, 1.16], [0.47, 9.34, 2.23], [3.61, 3.76, 7.43], [7.3, 13.5, 13.74], [13.69, 0.75, 11.26], [12.4, 13.89, 1.53], [8.29, 0.98, 0.98], [13.34, 8.98, 0.15], [6.99, 4.71, 5.55], [9.71, 0.8, 11.33], [12.44, 1.4, 9.16], [0.64, 1.52, 14.14], [4.06, 8.43, 0.15], [4.64, 12.07, 6.77], [1.64, 8.22, 8.83], [2.29, 12.63, 6.37], [12.35, 6.68, 0.3], [2.81, 0.06, 13.94]], "Sb": [[2.89, 5.36, 4.11], [2.96, 8.42, 2.61], [6.22, 11.54, 1.23], [3.59, 2.66, 2.9], [4.44, 10.89, 13.3], [12.27, 5.83, 2.83], [13.55, 0.92, 6.77], [0.41, 10.71, 6.26], [12.38, 6.92, 7.77], [4.64, 5.94, 6.32], [2.39, 13.04, 3.65], [7.65, 3.63, 1.18], [12.57, 12.46, 7.23], [1.46, 5.65, 0.83], [11.26, 2.58, 12.73], [5.76, 3.6, 13.22], [4.24, 10.79, 3.47], [6.23, 1.0, 6.84], [5.12, 9.57, 6.09], [7.72, 10.07, 5.03]], "Se": [[11.1, 3.44, 9.32], [6.88, 8.25, 3.29], [8.41, 7.48, 8.51], [10.74, 13.93, 9.49], [10.9, 4.78, 5.81], [6.98, 2.54, 4.43], [13.47, 7.94, 3.84], [9.55, 13.11, 12.81], [13.62, 8.92, 9.11], [6.69, 10.21, 10.66], [11.33, 8.78, 6.31], [1.71, 6.33, 10.32], [3.97, 0.04, 11.65], [4.49, 3.14, 9.55], [5.94, 13.3, 5.14], [7.65, 4.17, 7.82], [4.89, 4.87, 2.51], [1.19, 3.87, 7.37], [5.13, 6.89, 10.74], [3.82, 1.76, 6.12], [10.7, 10.6, 2.21], [8.62, 11.39, 7.75], [2.3, 11.94, 0.09], [7.68, 4.75, 11.74], [2.02, 7.63, 6.56], [9.89, 1.12, 6.43], [4.73, 0.71, 0.98], [7.57, 1.36, 10.37], [13.76, 5.09, 13.4], [10.93, 12.41, 5.22], [9.8, 6.65, 2.8], [3.13, 6.49, 13.31], [3.06, 9.92, 9.6], [5.27, 13.27, 8.75], [10.85, 2.77, 2.81], [0.07, 0.94, 2.22], [0.61, 13.1, 10.08], [10.63, 9.82, 10.77], [2.43, 3.23, 0.53], [13.05, 12.54, 13.92], [10.29, 6.61, 13.34], [1.21, 2.67, 11.13], [8.5, 13.97, 3.05], [6.33, 7.5, 0.08], [0.56, 9.18, 12.53]]}}, "density": {"method": "The volume that VASP's r²SCAN+rVV10 gave after the learned potential's quench.", "known_error": "It was about 4% under the measured density in 32 chalcogenide glasses and films.", "g_per_cm3": 5.04}, "thermal_conductivity": {"method": "Calculated by the harmonic theory of Allen and Feldman, in r²SCAN+rVV10 without spin, by our plane-wave PAW DFT code. That relaxed the cell's atoms again at its volume, to 0.003 eV/Å, and found its force constants by perturbation theory, at 300 eV and Γ. They were interpolated to 4×4×4 wavevectors, with the long-ranged forces of the Born charges. A mode's diffusivity sums its couplings to the others by the heat flux, and we gave that sum's delta function a Gaussian's standard deviation of 0.38 meV, which is four spacings of the lower half of the modes. The modes have Bose–Einstein statistics, and the structure is frozen at every temperature. Anharmonicity, the long free paths of sound waves, any electrons' heat and a film's interfaces are left out.", "known_error": "It usually reads low, and it failed its check on changes. For about 35 chalcogenide glasses and films at room temperature, it gave a median of about 0.75 of the measured value, and 0.6 to 1.15 for eight in ten. Most bulk selenides read about 0.7, as did Ge₂Sb₂Te₅, the best-measured film, while one laboratory's films and two Te-rich glasses mostly read high. It followed the changes among bulk Ge–Ga–Se glasses, but among like tellurides it did worse than assuming none. Other temperatures are unchecked, and many such glasses soften or crystallise below 600 K.", "at_300_k_w_per_m_k": 0.174, "along_x_y_and_z_at_300_k_w_per_m_k": [0.18, 0.163, 0.18], "by_temperature_w_per_m_k": {"100 K": 0.158, "150 K": 0.167, "200 K": 0.171, "250 K": 0.173, "300 K": 0.174, "400 K": 0.175, "500 K": 0.176, "600 K": 0.176}}, "dielectric_response": {"method": "Perturbation theory in r²SCAN+rVV10 by our DFT code, on one shifted k-point, with the ions' part from the harmonic modes at Γ. One soft mode can dominate that part in a cell.", "known_error": "These weren't checked against measurements, and defect levels in a quenched cell's gap can inflate them. In 99 chalcogenide cells the electronic constant was a median 6% above that of a method in VASP, and the static one 9%. In this cell, the program warned that the k-points may be too few for this response.", "electronic_dielectric_constant": 13.4, "static_dielectric_constant": 29.6, "mean_born_charges_e": {"Ge": 1.78, "Sb": 1.05, "Se": -1.97}}, "run_times": ["r²SCAN+rVV10 relaxation, perturbation theory with a field and Allen–Feldman sums in our DFT code (103 atoms): 1,094 s on 16 vCPUs (AMD EPYC)."]}